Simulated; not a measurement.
{"film": "amorphous In–Ga oxide (In:Ga = 1:5)", "defect": "an oxygen vacancy", "method": "Plane-wave PAW DFT in VASP 6.6.1, with the potentials In_d, Ga_d_GW, Zn, O and H, at 450 eV, in a periodic amorphous cell of about 72 metal atoms, made self-consistent at the one k-point (¼, ¼, ¼). Each run begins with a rough one in PBEsol, which in a charged cell gives a BRMIX warning, as it starts from neutral atoms. Every run is a single point at a structure that r²SCAN relaxed in our DFT code, in a cell that a learned potential had quenched. A defect's structure is a minimum from a search about one site. It needn't be the lowest there, nor its charge the stable one. The cell has one defect for about 100 O, and a uniform background cancels any charge. Its O are matched to the perfect film's by the least movement, which also names any vacant site, and a distance from the defect is from the nearest of that site and its H. r²SCAN and LAK are meta-GGAs, and HSE06 is a screened hybrid. A shift is a core electron's binding energy, as XPS sees it, less its element's mean in the perfect cell. An initial-state shift has no hole, and is that of the depth of r²SCAN's 1s level, for the metals too. A shift with the hole comes from the cost in total energy of taking an electron from one atom's O 1s, In 3d, Ga 2p or Zn 2p shell and out of the cell, while the valence electrons relax, without spin, and the atoms and the other core electrons are held. That cost less the 1s level's depth is set against its mean over eight O, or two atoms of that metal, drawn at random from the perfect cell, and the difference is added to the initial-state shift. A defect's cell is aligned with the perfect one on the levels of the half of the atoms that lie furthest from the defect. The atoms described are any hydroxyl's O, the nearest metal to any H on metal and, where electrons are trapped, the nearby metal or pair of metals whose spheres gain most s electrons in r²SCAN. Beside an H, those must also match the metals that hold the electrons in our DFT code. If that leaves no O or no metal, the most changed one is added, which is that within 4 Å whose 1s level the defect moves most, up or down. In, Ga and Zn count as bonded to O within 2.65, 2.35 and 2.5 Å, and to H within 2.45, 2.2 and 2.25, and H to O within 1.3.", "film's_making": "The film is modelled by 8 cubic, periodic and stoichiometric cells of 180 atoms, with no surface and no hydrogen of their own. A learned potential cooled each from a melt, at 10 K/ps from 1,900 to 700 K, at no pressure. r²SCAN relaxed the cells to zero pressure, though a cube keeps a shear stress of about 1 GPa, and aged them: it put a vacancy (neutral, and +2) or a proton at each O, or a hydride beside each metal atom, relaxed, undid that and relaxed again, and kept any form that was over 0.04 eV lower with no O–O or metal–metal bond. A wider search can still find lower ones. A sputtered or ALD film isn't made so, and its structure may differ.", "known_errors": "An initial-state shift can have the wrong sign beside a defect: in our first 450 or so defects, r²SCAN's hole added 0.4 to 1.0 eV at a hydroxyl, and took 0.3 to 1.0 eV from a metal with trapped electrons, 0.2 ± 0.1 from a hydride's metal and 0.1 ± 0.2 from an O beside a vacancy. Beside a charged defect that was alone, with no free carriers, the shifts would be roughly 0.2 eV higher for each positive charge and lower for each negative one, which can be 100% of them, and that isn't added. The few drawn atoms leave the zero of the shifts with a hole unsure by about 0.04 eV, or 8% of a shift of 0.5 eV. In five defects' cells, a cutoff of 600 eV or four k-points moved r²SCAN's shifts by at most 0.01 eV, or 2% of their mean size. Between gases, such shifts were within about 5% of those of PySCF with all electrons, though each metal had only two or three gases. No larger cell was tried, and no second code has repeated a film.", "lab_check": "Against hydroxyls' measured O 1s shifts in eight crystalline hydroxides and oxyhydroxides, r²SCAN's were 14% (0.16 eV) off on average, mostly too small, which passes our bar of 25%. LAK's and HSE06's were 12% off. In amorphous InGaZnO₄, ZnGa₂O₄ and ZnAl₂O₄, seven separations of O 1s from a metal's line, less the same in that metal's own oxide, were 92% (0.23 eV) off in r²SCAN, which misses that bar, though the sources themselves scatter by 0.1 to 0.3 eV. The shifts of metal–metal bonds in GaSe and InSe had the right sign and were 33% too small, but are too few for a test. No shift at a vacancy or a hydride was checked.", "series": "XPS shifts: oxygen vacancies in amorphous In–Ga oxide (In:Ga = 1:5)", "cell": {"name": "cell 5, site 150", "atoms_with_no_defect": "In12 Ga60 O108", "side_Å": 12.96, "film's_density_g/cm³": 5.5}, "charge": "0", "metals_about_the_vacant_site_in_the_perfect_film": "Ga3", "atoms_within_4_Å_of_the_defect_or_described_below,_by_their_numbers_in_this_cell,_xyz_in_Å": "the vacant site: 0.00 0.00 0.00; Ga 52: -1.33 -0.77 -0.15; Ga 58: 0.68 -0.79 1.44; Ga 21: 1.49 0.91 -1.60; O 106: 2.54 0.32 -0.27; O 115: 0.61 2.43 -1.04; O 142: -2.60 0.76 -0.46; O 102: -1.12 -2.10 -1.53; Ga 53: -0.17 2.80 0.63; O 124: -1.37 1.89 1.75; O 178: 0.71 -0.25 -2.85; O 121: 1.66 -2.34 0.96; O 81: -2.54 -1.64 0.90; O 145: 2.28 -0.24 2.27; O 157: -0.37 -1.20 3.00; O 118: 1.17 2.49 1.90; O 164: -1.93 0.29 -3.00; In 4: 2.99 1.61 1.33; Ga 60: -2.49 1.74 -2.05; Ga 48: -3.07 1.82 0.99; Ga 37: -0.07 -2.04 -3.09; O 78: -1.73 3.28 -1.23; Ga 23: 0.88 -3.87 0.38", "atoms": [{"line": "O 1s of atom 115", "is": "the most changed O within 4 Å", "neighbours_(and_how_many_O_each_metal_has)": "Ga at 1.84 Å (4 O), Ga at 1.89 Å (4 O), Ga at 1.95 Å (5 O)", "from_the_defect_Å": 2.71, "in_the_perfect_film": "Ga at 1.88 Å (4 O), Ga at 1.89 Å (5 O), Ga at 1.91 Å (5 O)", "moved_from_there_Å": 0.11, "initial-state_shift_in_r²SCAN_eV": 1.08, "of_which_the_change_from_the_perfect_film_eV": 0.45, "shift_with_the_hole_eV": {"r²SCAN": 1.0, "LAK": 1.03, "HSE06": 1.04}}, {"line": "Ga 2p of atom 52", "is": "a metal with a share of the trapped electrons", "neighbours": "O at 1.82, 1.92 and 2.02 Å; nearest metal Ga at 2.56 Å", "from_the_defect_Å": 1.54, "in_the_perfect_film": "O at 1.80, 1.87, 1.87 and 1.94 Å; nearest metal Ga at 3.13 Å", "moved_from_there_Å": 0.47, "s_electrons_gained_in_r²SCAN": 0.1, "initial-state_shift_in_r²SCAN_eV": -0.04, "of_which_the_change_from_the_perfect_film_eV": -0.06, "shift_with_the_hole_eV": {"r²SCAN": -0.48, "LAK": -0.51, "HSE06": -0.49}}, {"line": "Ga 2p of atom 58", "is": "a metal with a share of the trapped electrons", "neighbours": "O at 1.89, 1.90 and 1.93 Å; nearest metal Ga at 2.56 Å", "from_the_defect_Å": 1.77, "in_the_perfect_film": "O at 1.85, 1.87, 1.87 and 1.88 Å; nearest metal Ga at 2.78 Å", "moved_from_there_Å": 0.17, "s_electrons_gained_in_r²SCAN": 0.09, "initial-state_shift_in_r²SCAN_eV": -0.24, "of_which_the_change_from_the_perfect_film_eV": -0.13, "shift_with_the_hole_eV": {"r²SCAN": -0.66, "LAK": -0.69, "HSE06": -0.69}}], "other_atoms_within_4_Å": {"columns": "the atom (and its neighbours), its distance from the defect in Å, its initial-state shift in r²SCAN, and the change in that from the perfect film, in eV", "rows": ["Ga 21 (4 O, was 5 O) 2.37 0.28 0.31", "O 106 (In2Ga) 2.58 -0.13 0.40", "O 142 (Ga3) 2.75 0.28 -0.03", "O 102 (Ga3) 2.82 -0.07 -0.02", "Ga 53 (4 O) 2.87 0.71 0.20", "O 124 (Ga3) 2.92 0.59 0.10", "O 178 (Ga3, was Ga4) 2.95 0.49 0.14", "O 121 (Ga3) 3.02 -0.38 -0.14", "O 81 (In2Ga) 3.15 -0.81 -0.14", "O 145 (InGa2) 3.23 -0.68 -0.04", "O 157 (InGa2) 3.25 -0.19 -0.33", "O 118 (InGa2) 3.34 0.25 0.05", "O 164 (Ga3) 3.58 -0.18 -0.16", "In 4 (6 O) 3.65 -0.38 0.06", "Ga 60 (4 O, was 5 O) 3.67 -0.05 -0.02", "Ga 48 (4 O) 3.70 0.05 0.04", "Ga 37 (5 O) 3.70 -0.15 0.04", "O 78 (Ga3) 3.91 0.22 -0.01", "Ga 23 (4 O) 3.99 -0.34 -0.05"]}, "initial-state_shifts_in_r²SCAN_of_the_cell's_107_O": {"mean_change_from_the_perfect_film_of_the_13_within_4_Å_eV": 0.02, "greatest_eV": {"here": 1.08, "at_the_same_sites_in_the_perfect_film": 0.7}, "number_over_+0.8_eV": {"here": 1, "at_the_same_sites_in_the_perfect_film": 0}}, "mean_seconds_for_one_hole_on_16_vCPUs,_with_the_last_two_starting_from_r²SCAN's_orbitals": {"the start in PBEsol": 337, "r²SCAN": 553, "LAK": 655, "HSE06": 3218}, "run_times": ["r²SCAN ground state, with core levels and field gradients, in VASP, 2 runs (179 to 180 atoms): 736 to 749 s each on 16 vCPUs (AMD EPYC).", "single points with a core hole in r²SCAN, then LAK, then HSE06, in VASP, 3 runs (179 atoms): 4,213 to 5,249 s each on 16 vCPUs (AMD EPYC).", "LAK ground state, with core levels and field gradients, in VASP (179 atoms): 1,014 s on 16 vCPUs (AMD EPYC).", "HSE06 ground state, with core levels and field gradients, in VASP (179 atoms): 3,058 s on 16 vCPUs (Intel Xeon)."]}